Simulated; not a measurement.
{"formula": "CaIrIn2Ga2", "space_group": "Pmma", "property": "Bader charges", "method": {"name": "r²SCAN, with Bader's analysis of the density", "program": "our DFT code", "known_error": "In our tests on over 100 crystals, our DFT code's and VASP's mean charges of an element differed by 0.01 e in the median, and by about 0.3 e at most, in perchlorates, where our DFT code's match a calculation with all the electrons."}, "notes": ["Sites are numbered by element in the order of the structure's list, and are given only where an element's atoms differ by 0.05 e or more.", "A Bader charge is not an oxidation state: in a salt it's usually smaller, and in an alloy it also counts how the atoms share the space.", "Our own script averages the atoms' charges, and gives any maximum of the density on a bond between two like atoms of a non-metal or metalloid to those atoms.", "Electrons between the atoms, as in an electride, count as an atom's unless the density has a maximum there.", "The values leave out spin–orbit coupling."], "values": {"mean_charges_e": {"Ca": 1.37, "Ir": -1.51, "In": -0.05, "Ga": 0.11}, "charges_of_unlike_sites_e": {"Ga1": 0.32, "Ga2": -0.09}, "mean_basin_volumes_Å3": {"Ca": 14.7, "Ir": 24.0, "In": 25.0, "Ga": 17.5}}, "structure": {"cell": {"a": 8.328, "b": 4.146, "c": 7.167}, "sites": [["Ca", "2e", 0.25, 0, 0.3876], ["Ir", "2e", 0.25, 0, 0.8351], ["In", "4j", 0.0568, 0.5, 0.6963], ["Ga", "2a", 0, 0, 0], ["Ga", "2f", 0.25, 0.5, 0.0653]], "relaxed_in": "r²SCAN", "starting_structure": "a calculated one from the Open Quantum Materials Database"}, "ground_state": {"method": "r²SCAN", "program": "our DFT code", "energy_above_hull_meV_per_atom": 3, "magnetic_order": "none"}, "run_times": {"this_property": ["Our DFT code, r²SCAN single point with Bader charges (12 atoms, 360 k-points): 17 s on 16 vCPUs (AMD EPYC)."]}}